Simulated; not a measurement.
{"formula": "CaP2O6", "space_group": "Cc", "property": "point defect", "of": {"defect": "Na on Ca's site", "site": ["Ca", "4a", 0, 0.0526, 0]}, "method": {"name": "HSE06 supercell at one k-point, with the atoms held where r²SCAN left them after a search in PBEsol, and corrected for its size", "program": "VASP 6.6.1, with our DFT code for the band gap and the permittivities, and pydefect 0.10.1 for the correction", "known_error": "Only two deep acceptors' levels were checked, which were 0.06 and 0.13 eV deeper than measured; it binds localised holes less deeply than our study in r²SCAN, by up to 2 eV in the widest gaps."}, "notes": ["Only the nearest neighbours are listed, so longer bonds may be left out.", "The remaining notes are on the crystal's structure and ground state.", "A real form can lie above another if it is made at high pressure or temperature. DFT can also misrank two forms, as r²SCAN puts rutile above anatase, and hcp Co above bcc.", "The gap in r²SCAN is typically 20 to 30% too narrow, by our tests."], "caution": "Some of these results are doubtful; see the notes after them.", "values": {"host_band_gap_eV": 7.69, "stable_charges": [0, -1], "further_charges_may_be_stable": true, "transition_levels": [{"charges": "0/-1", "above_valence_band_eV": 0.85, "below_conduction_band_eV": 6.84}]}, "structure": {"cell": {"a": 13.694, "b": 20.015, "c": 6.757, "beta": 94.62}, "sites": [["Ca", "4a", 0, 0.0526, 0], ["Ca", "4a", -0.0005, 0.432, 0.508], ["Ca", "4a", 0.2429, 0.3096, 0.5157], ["Ca", "4a", 0.2569, 0.1919, 0.9923], ["P", "4a", 0.0733, 0.2939, 0.1738], ["P", "4a", 0.0854, 0.1681, 0.6642], ["P", "4a", 0.1696, 0.0703, 0.3736], ["P", "4a", 0.1854, 0.4452, 0.8353], ["P", "4a", 0.3173, 0.445, 0.1964], ["P", "4a", 0.3497, 0.0674, 0.6288], ["P", "4a", 0.4196, 0.1774, 0.3646], ["P", "4a", 0.4368, 0.3131, 0.8367], ["O", "4a", 0.0163, 0.2299, 0.2362], ["O", "4a", 0.0295, 0.3059, 0.951], ["O", "4a", 0.0558, 0.3516, 0.3047], ["O", "4a", 0.0768, 0.146, 0.873], ["O", "4a", 0.1029, 0.0159, 0.2922], ["O", "4a", 0.109, 0.4895, 0.9065], ["O", "4a", 0.1126, 0.1048, 0.5414], ["O", "4a", 0.1565, 0.2236, 0.6451], ["O", "4a", 0.1522, 0.3902, 0.6963], ["O", "4a", 0.1785, 0.2745, 0.1696], ["O", "4a", 0.2069, 0.1196, 0.2351], ["O", "4a", 0.2505, 0.4124, 0.0183], ["O", "4a", 0.2586, 0.0347, 0.502], ["O", "4a", 0.2658, 0.4856, 0.7288], ["O", "4a", 0.3183, 0.1124, 0.7867], ["O", "4a", 0.3172, 0.4007, 0.3732], ["O", "4a", 0.3396, 0.2787, 0.8297], ["O", "4a", 0.3515, 0.2301, 0.4209], ["O", "4a", 0.4037, 0.1073, 0.4674], ["O", "4a", 0.4174, 0.0121, 0.6981], ["O", "4a", 0.4175, 0.4629, 0.1406], ["O", "4a", 0.4217, 0.1623, 0.1483], ["O", "4a", 0.4393, 0.3802, 0.745], ["O", "4a", 0.4789, 0.3134, 0.0656]], "relaxed_in": "r²SCAN", "starting_structure": "a measured one from the Crystallography Open Database"}, "ground_state": {"method": "r²SCAN", "program": "our DFT code", "energy_above_hull_meV_per_atom": 18, "magnetic_order": "none"}, "notes_on_the_results": {"notes": ["Charges from +1 to −1 were calculated, in a supercell of 144 atoms whose images lie 13.5 Å apart. There, at one mean-value k-point, away from Γ, VASP relaxed ten defect structures with PBEsol, and then, with r²SCAN, the best at each charge that the defect held. A relaxation stops, often at its first step in the second functional, once it is predicted to gain under 4 meV more in the first or 8 meV in the second, and that gain is counted. One that runs out of steps may have up to 50 meV left. The size correction (after Kumagai and Oba) uses a static permittivity of 5.8 to 13.6 by axis. Of three sites it is on the one that is lowest at a charge of −1, by 0.05 and 0.09 eV in PBEsol. Its other charges were started only there, and on another site its levels may differ. Of the four sites that Ca has, only three were calculated.", "VASP then ran HSE06 on two of the defect's structures and on the perfect cell, with the atoms held. Those are the states that were stable in r²SCAN or might become so, and the hybrid hasn't tested any other charge. The valence-band top is the perfect cell's highest level, moved by r²SCAN's step from its k-point to the true top, and the gap of 7.7 eV is HSE06's by our DFT code.", "As the Fermi level rises through the gap, the defect's charge goes from 0 to −1. (0/−1) lies 0.85 eV above the valence-band top and 6.84 eV below the conduction-band bottom. No positive state was found to be stable in the gap (but no starting structure put a second hole into the first one's distortion).", "Counting from the valence-band top, the study from r²SCAN's energies, in the same gap, has (0/−1) at 2.02 eV. That study's energy at a charge of 0 isn't plain r²SCAN's, whose self-interaction tends to spread a carrier. The trapped hole's energy is taken from its orbital, as calculated in the same structure without that carrier.", "At a charge of −1, it has 7 O at 2.37 to 2.90 Å, where Ca had 7 O at 2.34 to 2.74 Å. At a charge of 0, with one unpaired electron and 73% of the atoms' spin on one O, it has 6 O at 2.38 to 2.76 Å, where Ca had 7 O at 2.34 to 2.74 Å (of which 1 O is now 3.00 Å away), and lies 0.3 Å off the site.", "With self-interaction taken out, the study in r²SCAN traps a hole 2.02 eV from the valence-band top, at a charge of 0. Methods can differ by half an eV or more on such a carrier, even on one structure.", "HSE06 often makes so wide a gap too narrow, by a few tenths of an eV or, in the widest, by over 2 eV, so levels may lie further from one edge or both than is given, and one just inside the true gap may be missed.", "The remaining notes are on the crystal's structure and ground state.", "The crystal lies 18 meV per atom above another structure of this formula, a measured one (COD 4000621) in space group Cc too but with its atoms arranged differently."]}, "run_times": {"this_property": ["Our DFT code, r²SCAN single point (72 atoms, 12 k-points): 14 s on 16 vCPUs (AMD EPYC).", "Our DFT code, HSE06 single point with band energies (72 atoms, 6 k-points, bands at 1 k-point): 6.5 min on 32 vCPUs (AMD EPYC).", "Our DFT code, r²SCAN single point with band energies (72 atoms, 24 k-points, bands at 4 k-points): 42 s on 16 vCPUs (AMD EPYC).", "Our DFT code, r²SCAN DFPT Γ-point phonons, permittivity and Born charges with their ground state (72 atoms, 12 k-points, further k-points of its own for the field's response): 9.6 min on 16 vCPUs (AMD EPYC).", "pydefect, finite-size charge corrections, 17 runs: 2 to 3 s each on 4 vCPUs, summing to 39 s.", "Its runs, timed or not, include those on the perfect crystal, and the semilocal search for the defect's structures."]}}